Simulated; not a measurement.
{"formula": "Cu2ZnSiTe3S", "space_group": "Cm", "property": "spin–orbit splittings at the band edges", "method": {"name": "r²SCAN with spin–orbit coupling", "program": "dft", "known_error": "In our tests on 11 semiconductors with no atom heavier than tellurium, r²SCAN's split-off energies were typically 5% under the measured ones (in Carrier and Wei, arXiv:cond-mat/0403409), while its gaps are usually too narrow, and its spin splittings have had only one test against measurement (Sakano et al., arXiv:1205.3005)."}, "notes": ["The bands, and so the gap, were made self-consistent with spin–orbit coupling, with no atom moved.", "Coordinates of k are in the reciprocal axes of the conventional cell.", "The remaining notes are on the crystal's structure and ground state.", "r²SCAN puts Cu's and Ag's filled d levels too high, so such a compound's gap is typically 0.6 to 1.1 eV too narrow, and can close."], "caution": "Some of these results are doubtful; see the notes after them.", "structure": {"cell": {"a": 8.15, "b": 8.236, "c": 7.008, "beta": 124.71}, "sites": [["Cu", "4b", 0, 0.2234, 0], ["Zn", "2a", 0.4683, 0, 0.4627], ["Si", "2a", 0.0046, 0, 0.4626], ["Te", "2a", 0.6222, 0, 0.2084], ["Te", "4b", 0.12, 0.2422, 0.7334], ["S", "2a", 0.1074, 0, 0.2331]], "relaxed_in": "r²SCAN", "starting_structure": "a calculated one from the Open Quantum Materials Database"}, "values": {"r²SCAN_gap_without_the_coupling_eV": 0.56, "r²SCAN_gap_with_the_coupling_eV": 0.49, "valence_top_at": "near k = (0, 0.04, 0)", "conduction_bottom_at": "near k = (1, 0.02, −0.5)", "valence_spin_splitting_meV": 25, "valence_spin_splitting_coefficient_α_eV_Å": 0.43, "conduction_spin_splitting_meV": 16, "conduction_spin_splitting_coefficient_α_eV_Å": 0.51}, "ground_state": {"method": "r²SCAN", "program": "dft", "energy_above_hull_meV_per_atom": 48, "magnetic_order": "none"}, "notes_on_the_results": {"notes": ["r²SCAN's gap with the coupling, 0.49 eV, is well under HSE06's with spin–orbit coupling, 1.01, which can make the spin splittings many times too large.", "Without the coupling, the valence edge at Γ has three levels within 302 meV. With it, the second pair of levels there lies 194 meV lower than the first, and the third 509 meV lower. The closest fit to one threefold level has a split-off energy of 354 meV. That doesn't count as a value, since levels so far apart may be unrelated, and fit by chance.", "Without the coupling, the conduction edge isn't a threefold level that lies clear of the other bands, so it gets no split-off energy.", "Spins at the valence edge: the band's two branches lie 25 meV apart. The edge lies 0.032 Å⁻¹ from Γ, where time reversal makes them meet, and 5.1 meV higher than the band there. Near Γ they part by 2αk, with a linear coefficient α of 0.43 eV Å along [0 1 0], 0.36 roughly along [1 0 1], and next to nothing at right angles to both. The spins circle round the point at right angles to k, in Rashba's pattern. Their component along any one axis makes up at most 58% of their squared length, with each direction of k weighted by its splitting squared. By the same measure, Rashba's pattern makes up 97%.", "Spins at the conduction edge: the band's two branches lie 16 meV apart. The edge lies 0.016 Å⁻¹ from the zone-boundary point k = (1, 0, −0.5), where time reversal makes them meet, and 4.7 meV lower than the band there. Near that point they part by 2αk, with a linear coefficient α of 0.51 eV Å along [0 1 0], 0.17 along [2 0 −3], and next to nothing at right angles to both. The spins mix Rashba's pattern with Dresselhaus's. Their component along any one axis makes up at most 90% of their squared length, with each direction of k weighted by its splitting squared. By the same measure, Rashba's pattern makes up 78%."]}, "run_times": {"this_property": ["r²SCAN+SOC single point with band energies (8 atoms, 75 k-points, with a search for the band edges over many further k-points): 40 s on 16 vCPUs (AMD EPYC)."]}}